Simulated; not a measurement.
{"formula": "BaMg30FeO32", "space_group": "P4/mmm", "property": "orbital make-up of the electronic states", "method": {"name": "r²SCAN+U (U = 2.5 eV on Fe), with Löwdin's projections of the states", "program": "our DFT code", "known_error": "In our tests on eleven compounds of Cr to Ni, VASP's U, which acts on other orbitals than our DFT code's, gave the d states 1 to 9 points more of the valence edge, in one made the lowest empty state another band's, and moved the d states' centre up by up to 0.4 eV and the anion's p down by up to 0.6 in the five where those were compared, while another choice of orbitals often changes a share by 10 to 60% of itself."}, "notes": ["Our DFT code projects the states on free atoms' orbitals, made orthogonal by Löwdin's method, and our own script averages over energy, so counts and shares are approximate.", "A shell's centre is the mean energy of the middle 80% of its filled states, over all its element's atoms, and its marks are the means around their 10% and 90% points. Its count includes its share of the bonds, so a formally empty shell has one too.", "What a shell has below the lowest energy that is counted, as in the 2s bands of N, O and F, is left out, so its count can be short.", "Energies are from the valence-band top, and states are counted down to −12 eV, or −17 for Ba 5p. A shell may have gaps between its marks, so its centre is a mean and needn't be a level. Weight in a distant band can pull a mark far out, and the centre too.", "The U lowers the filled states of the shell that it acts on and raises the empty ones, so these figures depend on its size.", "The shares of the highest filled and the lowest empty state are means over any states that are degenerate with them. Those within 0.3 eV can differ, since a flatter band nearby can outweigh that state.", "The empty d shell of Ba is projected on for the shares, and not for the counts.", "The d shell of Ba is wide enough to take in part of the neighbours' states, so its weight in the filled states can be too high.", "These states are calculated without spin–orbit coupling, which would split Ba 5p.", "The remaining notes are on the crystal's structure and ground state.", "In our tests on oxides, the gap in r²SCAN with a U missed measured ones by 0.5 eV on average, and was about as often too wide as too narrow.", "r²SCAN+U can choose the wrong magnetic order, or give one to a crystal that really has none."], "caution": "Some of these results are doubtful; see the notes after them.", "values": {"filled_shells": {"Ba 5p": {"electrons_per_atom": 5.6, "centre_eV": -10.97, "lower_mark_eV": -11.6, "upper_mark_eV": -4.1}, "Fe 3d": {"electrons_per_atom": 6.2, "centre_eV": -3.05, "lower_mark_eV": -6.1, "upper_mark_eV": -0.1}, "O 2p": {"electrons_per_atom": 5.5, "centre_eV": -3.94, "lower_mark_eV": -5.9, "upper_mark_eV": -2.6}}, "shares_within_0.3_eV_of_the_valence_band_top_percent": {"Fe 3d": 70, "O 2p": 26, "the rest": 4}, "shares_within_0.3_eV_of_the_conduction_band_bottom_percent": {"O 2p": 3, "Fe 3d": 3, "the rest": 94}, "shares_of_the_highest_filled_state_percent": {"O 2p": 56, "Fe 3d": 34, "the rest": 10}, "shares_of_the_lowest_empty_state_percent": {"Fe 3d": 3, "O 2p": 1, "the rest": 96}, "other_spins_edge_below_the_valence_band_top_eV": 0.01, "other_spins_edge_above_the_conduction_band_bottom_eV": 0.05, "top_and_bottom_have_opposite_spins": true}, "structure": {"cell": {"a": 8.569, "c": 8.529}, "sites": [["Ba", "1a", 0, 0, 0], ["Mg", "1c", 0.5, 0.5, 0], ["Mg", "1d", 0.5, 0.5, 0.5], ["Mg", "2e", 0, 0.5, 0.5], ["Mg", "2f", 0, 0.5, 0], ["Mg", "4j", 0.2574, 0.2574, 0], ["Mg", "4k", 0.2501, 0.2501, 0.5], ["Mg", "8s", 0.2594, 0, 0.257], ["Mg", "8t", 0.2511, 0.5, 0.2512], ["Fe", "1b", 0, 0, 0.5], ["O", "2g", 0, 0, 0.2778], ["O", "2h", 0.5, 0.5, 0.2511], ["O", "4i", 0, 0.5, 0.2541], ["O", "4l", 0.2784, 0, 0], ["O", "4m", 0.2629, 0, 0.5], ["O", "4n", 0.2557, 0.5, 0], ["O", "4o", 0.2525, 0.5, 0.5], ["O", "8r", 0.2492, 0.2492, 0.2495]], "relaxed_in": "r²SCAN+U (U = 2.5 eV on Fe)", "starting_structure": "a calculated one from the Materials Project"}, "ground_state": {"method": "r²SCAN+U", "program": "our DFT code", "energy_above_hull_meV_per_atom": 90, "magnetic_order": "ferromagnetic", "kind_of_order_is_decided_in_this_method": false}, "notes_on_the_results": {"notes": ["The highest energy at which Ba 5p holds most of the states is −11.41 eV, and the next band begins 4.55 eV above that.", "The rest of the states lies in shells that aren't named, such as most elements' outer s, or in no orbital, as between the atoms. At the conduction-band bottom it is so large that the named shells are a poor description. Most metals' empty p shells aren't projected on, so their neighbours' counts and shares take in part of that weight.", "The remaining notes are on the crystal's structure and ground state.", "The lowest calculated mixture of competing phases rests on the fitted energy of Fe, with which that metal's compounds are usually off by 0.1 eV for each of its atoms, and seldom by over 0.3. Alloys and other metal-rich compounds of Fe are left out in r²SCAN+U, and one of them might lower the mixture.", "The magnetic order is undecided, since the lowest states are too close to rank with confidence. The spins lie 8.5 Å or more apart and hardly couple, so they would be paramagnetic at all but the lowest temperatures.", "The electrons with a U may settle in several states, and this is the lowest that a search found in this cell."]}, "run_times": {"this_property": ["Our DFT code, r²SCAN+U single point with density of states, 2 runs (64 atoms, 3×3×3 k-mesh, 7×7×7 k-mesh for the density of states, spin-polarised): 2.7 to 2.9 min each on 16 vCPUs (Intel Xeon).", "Of these, the runs added for the analysis of the shells (methods run: r²SCAN+U) used 46 vCPU-minutes.", "Of these, the runs added for the analysis of the band edges (methods run: r²SCAN+U) used 43 vCPU-minutes.", "A calculation may also rest on runs that weren't added for it."]}}